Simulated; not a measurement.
{"film": "amorphous Ga–Zn oxide (Ga:Zn = 5:1)", "defect": "one added H", "method": "Plane-wave PAW DFT in VASP 6.6.1, with the potentials In_d, Ga_d_GW, Zn, O and H, at 450 eV, in a periodic amorphous cell of about 72 metal atoms, made self-consistent at the one k-point (¼, ¼, ¼). Each run begins with a rough one in PBEsol, which in a charged cell gives a BRMIX warning, as it starts from neutral atoms. Every run is a single point at a structure that r²SCAN relaxed in our DFT code, in a cell that a learned potential had quenched. A defect's structure is a minimum from a search about one site. It needn't be the lowest there, nor its charge the stable one. The cell has one defect for about 100 O, and a uniform background cancels any charge. Its O are matched to the perfect film's by the least movement, which also names any vacant site, and a distance from the defect is from the nearest of that site and its H. The O K edge is the absorption of X-rays by one O's 1s electron, in the dipole approximation, as the mean of three polarisations. The cell is made self-consistent, without spin, with a whole 1s electron or half of one taken from that O and from the cell, in the meta-GGA r²SCAN or LAK. With that density held, the empty levels are found at four special k-points. A line's energy is its level, plus the cost in total energy of the whole hole in the same functional, plus one constant for each method, which puts crystalline ZnO's highest peak at 537.6 eV, the median of seven published spectra, which span 1.1 eV. Lines are Gaussians, 1 eV wide at half height, and there are no vibrations or excitations of a second electron. Everything is for 528 to 548 eV. The edge is where the cross-section first reaches 0.25 Mb, the mean energy is weighted by it, and a peak is a maximum that stands out by 3% of the highest. An initial-state shift is the depth of r²SCAN's 1s level with no hole, less the mean in the perfect cell. For that, the levels of the half of the atoms that lie furthest from the defect are aligned with the perfect cell's. The O is the hydroxyl's, or at a vacancy the one within 4 Å whose level the vacancy changes most, up or down. It's compared with the O at the same site of the perfect film. A film's spectrum would be the mean over all its O. The initial-state shifts aren't corrected for the charged defect's periodic images or background. In, Ga and Zn count as bonded to O within 2.65, 2.35 and 2.5 Å, and to H within 2.45, 2.2 and 2.25, and H to O within 1.3.", "film's_making": "The film is modelled by 8 cubic, periodic and stoichiometric cells of 174 atoms, with no surface and no hydrogen of their own. A learned potential cooled each from a melt, at 10 K/ps from 1,900 to 700 K, at no pressure. r²SCAN relaxed the cells to zero pressure, though a cube keeps a shear stress of about 1 GPa, and aged them: it put a vacancy (neutral, and +2) or a proton at each O, or a hydride beside each metal atom, relaxed, undid that and relaxed again, and kept any form that was over 0.04 eV lower with no O–O or metal–metal bond. A wider search can still find lower ones. A sputtered or ALD film isn't made so, and its structure may differ.", "known_errors": "At three sites in r²SCAN with a whole hole, a 3×3×3 mesh in place of the four k-points changed the cross-section by 1% on average, and moved the edge and peaks by at most 0.1 eV, though a faint peak can come or go. No larger cell was tried, and no second code has repeated a spectrum.", "lab_check": "Six measured peaks of crystalline β-Ga₂O₃, In₂O₃ and Mg(OH)₂ were compared with our nearest ones. On the scale that we had fixed beforehand, from the highest peaks of ZnO and MgO, r²SCAN's with a whole hole were 1.0 eV off on average, or 30% of the peaks' spacing, which misses our bar of 15%. That matched different peaks of MgO, so after seeing the spectra we set the scale here on ZnO alone. On it the miss is 0.5 eV (15%) with a whole hole in either functional, which is no fresh test. Half a hole does as well on the oxides, but gives no separate first peak in the hydroxide. The heights weren't checked, and we found no measured spectrum of a film like these or of a defect.", "series": "O K edges: added H atoms in amorphous Ga–Zn oxide (Ga:Zn = 5:1)", "cell": {"name": "cell 5, site 85", "atoms_with_no_defect": "Ga60 Zn12 O102", "side_Å": 12.83, "film's_density_g/cm³": 5.2}, "charge": "+1", "hydrogen_is": "a hydroxyl", "atoms_within_4_Å_of_the_defect_or_described_below,_by_their_numbers_in_this_cell,_xyz_in_Å": "H 174: 0.00 0.00 0.00; O 135: -0.47 -0.89 -0.01; O 128: 0.81 1.32 -0.17; Ga 29: -2.13 -0.48 -0.75; Ga 23: 2.08 0.48 -1.26; Zn 60: -0.40 0.60 2.45; Ga 9: 0.78 -2.38 -0.65; O 162: 1.34 -1.10 -1.97; O 85: -2.44 0.68 0.72; O 118: 1.23 -0.32 2.77; Zn 62: 2.54 -0.91 1.46; Ga 5: 0.41 3.04 0.08; O 105: 1.66 -2.58 0.95; O 138: 3.35 0.20 0.06; O 142: -2.79 0.25 -2.24; O 101: -0.75 -3.36 -1.01; O 164: -3.09 -2.01 -0.37; O 89: -1.35 3.42 0.64; Ga 1: -3.02 2.36 0.07; O 165: -0.13 2.44 3.03; O 169: -2.04 -0.06 3.35", "O": "atom 135", "is": "a hydroxyl's O", "neighbours_(and_how_many_O_each_metal_has)": "Ga at 1.86 Å (4 O), Ga at 2.04 Å (5 O); H at 1.007 Å", "from_the_defect_Å": 1.01, "in_the_perfect_film": "Ga at 1.82 Å (4 O), Ga at 1.94 Å (5 O), Zn at 2.26 Å (6 O)", "moved_from_there_Å": 0.55, "initial-state_shift_in_r²SCAN_eV": 0.52, "of_which_the_change_from_the_perfect_film_eV": 0.9, "absorption_in_the_perfect_film": {"cross-section_in_Mb_at_every_0.5_eV_from_528_eV": {"r²SCAN, whole hole": "0.00 0.00 0.00 0.00 0.00 0.01 0.08 0.22 0.52 1.01 1.20 0.90 0.67 0.61 0.56 0.50 0.45 0.40 0.42 0.53 0.66 0.74 0.76 0.69 0.71 0.75 0.75 0.73 0.68 0.59 0.52 0.53 0.52 0.46 0.46 0.47 0.42 0.34 0.29 0.27 0.29", "r²SCAN, half a hole": "0.00 0.00 0.00 0.00 0.00 0.02 0.08 0.19 0.42 0.84 1.27 1.22 0.88 0.72 0.66 0.57 0.47 0.42 0.47 0.58 0.68 0.77 0.77 0.75 0.79 0.86 0.94 0.94 0.88 0.77 0.71 0.67 0.61 0.60 0.62 0.59 0.49 0.41 0.36 0.35 0.36", "LAK, whole hole": "0.00 0.00 0.00 0.00 0.00 0.03 0.11 0.28 0.64 1.07 1.05 0.75 0.61 0.58 0.52 0.48 0.45 0.41 0.42 0.53 0.64 0.71 0.72 0.64 0.66 0.72 0.73 0.71 0.65 0.58 0.54 0.55 0.51 0.45 0.46 0.46 0.40 0.33 0.29 0.28 0.30"}, "peaks_in_eV_(and_Mb)": {"r²SCAN, whole hole": "532.9 (1.22), 538.8 (0.76), 540.7 (0.76)", "r²SCAN, half a hole": "533.2 (1.32), 541.2 (0.95)", "LAK, whole hole": "532.7 (1.14), 538.8 (0.73), 540.8 (0.73)"}, "edge_eV": {"r²SCAN, whole hole": 531.58, "r²SCAN, half a hole": 531.65, "LAK, whole hole": 531.45}, "mean_energy_eV": {"r²SCAN, whole hole": 538.83, "r²SCAN, half a hole": 539.14, "LAK, whole hole": 538.82}}, "absorption_with_the_defect": {"cross-section_in_Mb_at_every_0.5_eV_from_528_eV": {"r²SCAN, whole hole": "0.00 0.00 0.00 0.00 0.00 0.00 0.00 0.00 0.01 0.04 0.13 0.38 0.85 1.09 0.85 0.60 0.49 0.46 0.54 0.57 0.52 0.59 0.83 1.09 1.30 1.41 1.19 0.90 0.73 0.68 0.62 0.51 0.46 0.53 0.61 0.56 0.44 0.39 0.44 0.47 0.46", "r²SCAN, half a hole": "0.00 0.00 0.00 0.00 0.00 0.00 0.00 0.00 0.01 0.04 0.12 0.27 0.56 0.95 1.07 0.81 0.56 0.50 0.48 0.42 0.38 0.42 0.56 0.71 0.84 1.01 1.31 1.42 1.29 1.22 1.04 0.78 0.69 0.78 0.83 0.68 0.54 0.54 0.57 0.58 0.58", "LAK, whole hole": "0.00 0.00 0.00 0.00 0.00 0.00 0.00 0.00 0.01 0.04 0.14 0.43 0.88 1.02 0.76 0.55 0.46 0.44 0.52 0.58 0.54 0.59 0.80 1.08 1.26 1.35 1.15 0.85 0.69 0.65 0.60 0.51 0.48 0.55 0.63 0.57 0.43 0.37 0.42 0.46 0.45"}, "peaks_in_eV_(and_Mb)": {"r²SCAN, whole hole": "534.4 (1.09), 537.3 (0.57), 540.4 (1.41), 545.1 (0.61)", "r²SCAN, half a hole": "534.8 (1.08), 541.4 (1.42), 544.8 (0.84)", "LAK, whole hole": "534.3 (1.04), 540.4 (1.35), 545.1 (0.63)"}, "edge_eV": {"r²SCAN, whole hole": 533.3, "r²SCAN, half a hole": 533.44, "LAK, whole hole": 533.25}, "mean_energy_eV": {"r²SCAN, whole hole": 540.12, "r²SCAN, half a hole": 540.8, "LAK, whole hole": 540.14}}, "change_from_the_perfect_film_eV": {"edge": {"r²SCAN, whole hole": 1.72, "r²SCAN, half a hole": 1.79, "LAK, whole hole": 1.81}, "mean energy": {"r²SCAN, whole hole": 1.29, "r²SCAN, half a hole": 1.66, "LAK, whole hole": 1.32}}, "run_times": ["r²SCAN ground state, with core levels and field gradients, in VASP, 2 runs (174 to 175 atoms): 496 to 680 s each on 16 vCPUs (AMD EPYC, Intel Xeon).", "r²SCAN single point with a core hole, and its absorption at that density, in VASP, 2 runs (174 to 175 atoms): 2,254 to 3,118 s each on 16 vCPUs (AMD EPYC).", "r²SCAN single point with half a core hole, and its absorption at that density, in VASP, 2 runs (174 to 175 atoms): 1,908 to 3,348 s each on 16 vCPUs (AMD EPYC, Intel Xeon).", "LAK single point with a core hole, and its absorption at that density, in VASP, 2 runs (174 to 175 atoms): 1,921 to 2,236 s each on 16 vCPUs (AMD EPYC, Intel Xeon).", "LAK ground state, with core levels and field gradients, in VASP, 2 runs (174 to 175 atoms): 547 to 611 s each on 16 vCPUs (Intel Xeon)."]}